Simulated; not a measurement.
{"formula": "MgCuP", "space_group": "F-43m", "property": "band gap under pressure", "method": {"name": "r²SCAN, from cells of slightly less and more volume with the shape and atoms relaxed, at 0 K", "program": "dft", "known_error": "In our tests of r²SCAN on nine mostly stiff crystals without moments, the gap's dE/d ln V was on average 1.0 eV from the measured one and its dE/dP 7 meV per GPa, though a soft crystal's error per GPa can be many times that."}, "notes": ["The remaining notes are on the crystal's structure and ground state.", "The gap in r²SCAN is typically 20 to 30% too narrow, by our tests."], "caution": "The crystal's structure or ground state is in some doubt; see the notes after the results.", "structure": {"cell": {"a": 5.797}, "sites": [["Mg", "4a", 0, 0, 0], ["Cu", "4b", 0.5, 0.5, 0.5], ["P", "4c", 0.25, 0.25, 0.25]], "relaxed_in": "r²SCAN", "starting_structure": "a calculated one from the Alexandria database"}, "values": {"gap_slope_with_pressure_meV_per_GPa": -12.6, "gap_slope_with_log_volume_eV": 1.09, "least_direct_gap_slope_with_log_volume_eV": -4.58, "hydrostatic_bulk_modulus_GPa": 86.7}, "ground_state": {"method": "r²SCAN", "program": "dft", "energy_above_hull_meV_per_atom": 57, "band_gap_eV": 1.15, "magnetic_order": "none"}, "notes_on_the_results": {"notes": ["With 2% less and more volume (steps of 0.02 in ln V), and the shape and atoms relaxed, the pressure changes by +1.81 and −1.66 GPa, which is a bulk modulus of 86.7 GPa.", "The r²SCAN gap changes by −22 meV when squeezed and by +22 meV when stretched, so dE/d ln V is 1.09 eV and dE/dP is −12.6 meV per GPa.", "The least direct gap changes by +92 meV when squeezed and by −91 meV when stretched, so its dE/d ln V is −4.58 eV and its dE/dP is 52.9 meV per GPa.", "The remaining notes are on the crystal's structure and ground state.", "The crystal lies 57 meV per atom above another structure of this formula, one from the Materials Project in space group Pnma."]}, "run_times": {"this_property": ["r²SCAN relaxation in a fixed cell, 3 runs (3 atoms, 9×9×9 k-mesh, 1 step): 3 to 4 s each on 4 vCPUs (AMD EPYC), summing to 11 s.", "r²SCAN single point with band energies, 3 runs (3 atoms, 6×6×6 k-mesh): from 2 s (bands at 32 k-points) to 3 s (bands at 33 k-points) on 4 vCPUs (AMD EPYC), summing to 8 s.", "Together these used 76 vCPU-seconds."]}}